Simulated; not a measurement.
{"formula": "Sr2PdAu3", "space_group": "Pmm2", "property": "Mössbauer parameters", "of": {"nucleus": "197Au"}, "method": {"name": "r²SCAN", "program": "dft", "known_error": "Those of linear gold(I) were 11 to 38% too small, and those of square-planar gold(III) up to 1.9 mm/s off, most of all where the measured one is near zero."}, "notes": ["Spin–orbit coupling is left out, which can move the gradients at and beside Au. In our tests it moved some heavy elements' by next to nothing, and Bi's in Bi₂Se₃ by over half.", "The line was fitted to shifts from −1.47 to +2.45 mm/s, so one outside that range may be further off."], "values": {"sites": {"Au1": {"isomer_shift_mm_per_s": null, "quadrupole_splitting_mm_per_s": 2.68, "Vzz_1e21_V_per_m2": 25.0, "asymmetry": 0.22, "Vzz_axis": "along a"}, "Au2": {"isomer_shift_mm_per_s": null, "quadrupole_splitting_mm_per_s": 2.91, "Vzz_1e21_V_per_m2": 27.3, "asymmetry": 0.2, "Vzz_axis": "along a"}, "Au3": {"isomer_shift_mm_per_s": null, "quadrupole_splitting_mm_per_s": 2.64, "Vzz_1e21_V_per_m2": 24.9, "asymmetry": 0.0, "Vzz_axis": "along a"}}}, "structure": {"cell": {"a": 3.973, "b": 4.665, "c": 8.113}, "sites": [["Sr", "1a", 0, 0, 0], ["Sr", "1b", 0, 0.5, 0.4857], ["Pd", "1c", 0.5, 0, 0.3229], ["Au", "1c", 0.5, 0, 0.6512], ["Au", "1d", 0.5, 0.5, 0.1641], ["Au", "1d", 0.5, 0.5, 0.8269]], "relaxed_in": "r²SCAN", "starting_structure": "a calculated one from the Alexandria database"}, "ground_state": {"method": "r²SCAN", "program": "dft", "energy_above_hull_meV_per_atom": 25, "magnetic_order": "none"}, "notes_on_the_results": {"notes": ["The parameters are for atoms at rest. Velocities are for the γ ray of 77.3 keV. The splitting has the sign of eQVzz, for the ground level's tabulated quadrupole moment Q of +547 mb (Stone, IAEA, INDC(NDS)-0833, 2021). A site's number counts its element's sites in the structure's order.", "At Au1 the isomer shift comes out as +5.15 mm/s.", "At Au2 the isomer shift comes out as +5.49 mm/s.", "At Au3 the isomer shift comes out as +5.13 mm/s.", "By Löwdin's projections in the DFT code, Au1's d orbitals hold 9.74 electrons, and dxy + dx²−y² − (dxz + dyz)/2 − dz² is −0.03, with z along the axis of Vzz; Au2's d orbitals hold 9.72 electrons, and dxy + dx²−y² − (dxz + dyz)/2 − dz² is −0.03, with z along the axis of Vzz; Au3's d orbitals hold 9.74 electrons, and dxy + dx²−y² − (dxz + dyz)/2 − dz² is −0.02, with z along the axis of Vzz. These counts move charge from anions to cations, so they compare only between sites with like neighbours, and to about 0.03 electron. A positive imbalance makes Vzz more positive, but uneven p orbitals, which aren't counted, often outweigh it.", "The isomer shift is against a source in Pt, from the density at the nucleus by a straight line that is fitted to the measured shifts of 12 sites. It misses those by nearly a fifth of their range, so the shift isn't given as a value."]}, "run_times": {"this_property": ["r²SCAN single point with electric field gradients (6 atoms, 2,688 k-points): 3.1 min on 4 vCPUs (Intel Xeon).", "r²SCAN single point with electric field gradients on a coarser k-mesh as a check (6 atoms, 1,296 k-points): 77 s on 4 vCPUs (Intel Xeon).", "r²SCAN single point (6 atoms, 576 k-points): 48 s on 4 vCPUs (AMD EPYC).", "Together these used 21 vCPU-minutes."]}}